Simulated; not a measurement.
{"formula": "BaSrLuBiO6", "space_group": "Pc", "property": "electric field gradients and quadrupole couplings", "method": {"name": "r²SCAN", "program": "dft", "known_error": "In our tests on 74 crystals, 83 quadrupole couplings of various elements lay typically 10% from the measured ones, and within 25% four times in five, though small ones can be far off."}, "notes": ["The gradients are for atoms at rest. Vzz is the tensor's principal value of largest size. A coupling is the size of eQVzz/h, for the isotope's tabulated quadrupole moment Q (Stone, IAEA, INDC(NDS)-0833, 2021, and for Bi arXiv:2503.19488). A site's number counts its element's sites in the structure's order. The gradients are calculated with harder PAW data than usual, which can change the gradients at elements other than Bi by about a tenth.", "Spin–orbit coupling is left out, which can move the gradients at and beside Lu and Bi. In our tests it moved some heavy elements' by next to nothing, and Bi's in Bi₂Se₃ by over half.", "The remaining notes are on the crystal's structure and ground state.", "The gap in r²SCAN is typically 20 to 30% too narrow, by our tests."], "structure": {"cell": {"a": 5.964, "b": 5.986, "c": 10.312, "beta": 125.24}, "sites": [["Ba", "2a", 0, 0.2384, 0], ["Sr", "2a", 0.4871, 0.2849, 0.4997], ["Lu", "2a", 0.7471, 0.2462, 0.2502], ["Bi", "2a", 0.2463, 0.2474, 0.7489], ["O", "2a", 0.0152, 0.4776, 0.7808], ["O", "2a", 0.0795, 0.03, 0.2902], ["O", "2a", 0.4407, 0.4859, 0.2166], ["O", "2a", 0.484, 0.0387, 0.7081], ["O", "2a", 0.5475, 0.2707, 0.9945], ["O", "2a", 0.922, 0.2407, 0.5051]], "relaxed_in": "r²SCAN", "starting_structure": "a calculated one from the Materials Project"}, "values": {"sites": {"Ba": {"Vzz_1e21_V_per_m2": -6.99, "asymmetry": 0.34, "isotope": "137Ba", "quadrupole_coupling_size_MHz": 39.9, "highest_NQR_line_MHz": 20.3}, "Sr": {"Vzz_1e21_V_per_m2": -3.97, "asymmetry": 0.19, "isotope": "87Sr", "quadrupole_coupling_size_MHz": 29.3, "highest_NQR_line_MHz": 4.86}, "Lu": {"Vzz_1e21_V_per_m2": 2.11, "asymmetry": 0.37, "isotope": "175Lu", "quadrupole_coupling_size_MHz": 178, "highest_NQR_line_MHz": 37.6}, "Bi": {"Vzz_1e21_V_per_m2": 2.1, "asymmetry": 0.65, "Vzz_axis": "at 49° to its shortest bond (to O)", "isotope": "209Bi", "quadrupole_coupling_size_MHz": 21.4, "highest_NQR_line_MHz": 3.45}, "O1": {"Vzz_1e21_V_per_m2": 8.42, "asymmetry": 0.18, "isotope": "17O", "quadrupole_coupling_size_MHz": 5.21, "highest_NQR_line_MHz": 1.55}, "O2": {"Vzz_1e21_V_per_m2": 8.9, "asymmetry": 0.05, "isotope": "17O", "quadrupole_coupling_size_MHz": 5.51, "highest_NQR_line_MHz": 1.65}, "O3": {"Vzz_1e21_V_per_m2": 8.22, "asymmetry": 0.19, "isotope": "17O", "quadrupole_coupling_size_MHz": 5.09, "highest_NQR_line_MHz": 1.52}, "O4": {"Vzz_1e21_V_per_m2": 8.72, "asymmetry": 0.03, "isotope": "17O", "quadrupole_coupling_size_MHz": 5.4, "highest_NQR_line_MHz": 1.62}, "O5": {"Vzz_1e21_V_per_m2": 8.64, "asymmetry": 0.18, "isotope": "17O", "quadrupole_coupling_size_MHz": 5.35, "highest_NQR_line_MHz": 1.6}, "O6": {"Vzz_1e21_V_per_m2": 8.72, "asymmetry": 0.06, "isotope": "17O", "quadrupole_coupling_size_MHz": 5.4, "highest_NQR_line_MHz": 1.62}}}, "ground_state": {"method": "r²SCAN", "program": "dft", "energy_above_hull_meV_per_atom": 12, "magnetic_order": "none"}, "notes_on_the_results": {"notes": ["By Löwdin's projections, Bi's p orbital along the axis of Vzz holds 0.57 electrons, and the two across it 0.57 each on average. These counts move charge from anions to cations, so they compare only between sites with like neighbours, and to about 0.03 electron. In our tests an imbalance of under 0.2 electron followed the gradient poorly."]}, "run_times": {"this_property": ["r²SCAN single point with electric field gradients (20 atoms, 140 k-points, 800 eV cutoff): 46 s on 16 vCPUs (Intel Xeon).", "r²SCAN single point (20 atoms, 140 k-points): 44 s on 16 vCPUs (Intel Xeon).", "Together these used 24 vCPU-minutes."]}}